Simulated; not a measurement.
{"formula": "C12H12NaO12Y", "space_group": "C222_1", "property": "refractive index and optical absorption", "method": {"name": "r²SCAN+rVV10 by independent particles, moved to HSE06's gap, without excitons, local fields, phonons or spin–orbit coupling", "program": "dft", "known_error": "In our tests on 54 crystals with direct gaps over 1.2 eV, it missed the refractive index measured below the gap by 3% on average, while Abbe numbers were about a quarter too high, and absorption near the edge was often only half the measured."}, "notes": ["Local fields would lower the index and the absorption most for light polarised perpendicular to its layers. In our tests on four layered semiconductors, that index less the one within the layers was 0.2 to 0.6 too high, so a large birefringence may be half the real one, and a small one many times too small or of the wrong sign.", "The onsets share the error of HSE06's gap. In our tests on 150 semiconductors to which it gave 1 to 4 eV, HSE06 missed the measured gap by 0.3 eV on average, and was up to about 1 eV too narrow in ionic ones.", "Coordinates of k are in the reciprocal axes of the conventional cell.", "The remaining notes are on the crystal's structure and ground state.", "The gap in r²SCAN+rVV10 is typically 20 to 30% too narrow, by our tests."], "values": {"refractive_index_at_long_wavelengths": 1.68, "electronic_permittivity": 2.82, "refractive_index_at_589_nm": 1.71, "refractive_index_at_589_nm_by_polarisation": {"along a": 1.73, "along b": 1.82, "along c": 1.58}, "birefringence_at_long_wavelengths": 0.205, "birefringence_at_589_nm": 0.243, "abbe_number": 25, "onset_of_direct_absorption_at_1_per_μm_eV": 4.47, "onset_above_band_gap_eV": 0.7, "onset_of_direct_absorption_at_10_per_μm_eV": 4.51, "direct_absorption_at_589_nm_per_μm": 0, "efficiency_of_an_ideal_solar_cell_0.5_μm_thick_by_direct_absorption_percent": 0.0}, "structure": {"cell": {"a": 6.786, "b": 30.297, "c": 7.394}, "sites": [["Na", "4b", 0, 0.1416, 0.25], ["Y", "4b", 0, 0.6955, 0.25], ["H", "8c", 0.12, 0.1038, 0.5959], ["H", "8c", 0.1082, 0.0985, 0.912], ["H", "8c", 0.1107, 0.3496, 0.3831], ["H", "8c", 0.1846, 0.0515, 0.2426], ["H", "8c", 0.1847, 0.0306, 0.7616], ["H", "8c", 0.2229, 0.2913, 0.2285], ["C", "4b", 0, 0.4152, 0.25], ["C", "4b", 0, 0.4644, 0.25], ["C", "4b", 0, 0.5561, 0.25], ["C", "4b", 0, 0.605, 0.25], ["C", "8c", 0.0917, 0.2865, 0.3121], ["C", "8c", 0.1084, 0.2431, 0.4128], ["C", "8c", 0.178, 0.4875, 0.2563], ["C", "8c", 0.1784, 0.4668, 0.7454], ["O", "8c", 0.0097, 0.1007, 0.5139], ["O", "8c", 0.043, 0.2419, 0.5707], ["O", "8c", 0.0775, 0.3207, 0.443], ["O", "8c", 0.1595, 0.3949, 0.2837], ["O", "8c", 0.1617, 0.3739, 0.7539], ["O", "8c", 0.1831, 0.2104, 0.3316]], "relaxed_in": "r²SCAN+rVV10", "starting_structure": "a measured one from the Crystallography Open Database"}, "ground_state": {"method": "r²SCAN+rVV10", "program": "dft", "energy_above_hull_meV_per_atom": 133, "magnetic_order": "none"}, "notes_on_the_results": {"notes": ["Every transition is moved up by 0.72 eV, which makes the least direct gap 3.77 eV, as in HSE06. That is also its band gap.", "The transition across r²SCAN+rVV10's least direct gap, at the zone-boundary point k = (0, 1, 0), is forbidden or nearly so: its Kane energy 2|p|²/m is under 0.01 eV. The first transition at that point whose mean Kane energy is 1 eV or more lies 1.04 eV higher.", "Direct absorption that is under 1 per μm, but can still matter in a thick piece, begins at the least direct gap of 3.77 eV.", "Some polarisation reaches 1 per μm at 4.46 eV, and at 5.10 eV all of them do, a spread of 0.63 eV. By axis, it is first reached at 4.47 eV along a, 4.48 eV along b and 5.10 eV along c.", "Up to 11 eV, the mean ε₂, smoothed by 0.1 eV, has 6 peaks, of which the lowest in energy and the most prominent are 4.2 at 4.8 eV, 3.1 at 6.3 eV, 1.7 at 7.8 eV and 1.4 at 8.6 eV."]}, "run_times": {"this_property": ["HSE06 single point with band energies (76 atoms, 9 k-points, bands at 5 k-points): 53 s on 16 vCPUs (AMD EPYC).", "r²SCAN+rVV10 single point with independent-particle optics (76 atoms, 20 k-points, 10-point k-mesh for the optics, 346 bands, k·p interpolation between the k-points): 78 s on 16 vCPUs (AMD EPYC).", "r²SCAN+rVV10 single point with independent-particle optics (76 atoms, 20 k-points, 1 k-point for the optics, 116 empty bands): 51 s on 16 vCPUs (AMD EPYC).", "Together these used 49 vCPU-minutes."]}}